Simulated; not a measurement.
{"formula": "Pr4Pd10In21", "space_group": "C2/m", "property": "Bader charges", "method": {"name": "r²SCAN, with Bader's analysis of the density", "program": "our DFT code", "known_error": "In our tests on ten compounds of lanthanides with 4f in the core, our DFT code's charge on the lanthanide was 0.03 to 0.08 e higher than VASP's, and no other element's differed by more."}, "notes": ["Sites are numbered by element in the order of the structure's list, and are given only where an element's atoms differ by 0.05 e or more.", "A Bader charge is not an oxidation state: in a salt it's usually smaller, and in an alloy it also counts how the atoms share the space.", "Our own script averages the atoms' charges, and gives any maximum of the density on a bond between two like atoms of a non-metal or metalloid to those atoms.", "Electrons between the atoms, as in an electride, count as an atom's unless the density has a maximum there.", "The remaining notes are on the crystal's structure and ground state.", "Pr is calculated as trivalent, with its 4f electrons held in the core, so their moment and levels are left out. Its PAW file is pslibrary's, regenerated with an added f projector that was set by agreement with VASP."], "structure": {"cell": {"a": 23.33, "b": 4.536, "c": 17.3, "beta": 124.67}, "sites": [["Pr", "4i", 0.2707, 0, 0.6752], ["Pr", "4i", 0.3784, 0, 0.1676], ["Pd", "4i", 0.0047, 0, 0.686], ["Pd", "4i", 0.1538, 0, 0.3889], ["Pd", "4i", 0.2504, 0, 0.8852], ["Pd", "4i", 0.365, 0, 0.3947], ["Pd", "4i", 0.4755, 0, 0.8896], ["In", "2a", 0, 0, 0], ["In", "4i", 0.0418, 0, 0.8678], ["In", "4i", 0.1016, 0, 0.4978], ["In", "4i", 0.1153, 0, 0.2052], ["In", "4i", 0.1294, 0, 0.6976], ["In", "4i", 0.2017, 0, 0.0008], ["In", "4i", 0.25, 0, 0.2064], ["In", "4i", 0.2988, 0, 0.4957], ["In", "4i", 0.3842, 0, 0.9476], ["In", "4i", 0.4357, 0, 0.7031], ["In", "4i", 0.491, 0, 0.4073]], "relaxed_in": "r²SCAN", "starting_structure": "a measured one from the Crystallography Open Database"}, "values": {"mean_charges_e": {"Pr": 1.42, "Pd": -0.93, "In": 0.17}, "charges_of_unlike_sites_e": {"Pd1": -0.92, "Pd2": -0.91, "Pd3": -1.01, "Pd4": -0.94, "Pd5": -0.86, "In1": 0.25, "In2": 0.01, "In3": 0.33, "In4": 0.01, "In5": 0.17, "In6": 0.02, "In7": 0.02, "In8": 0.16, "In9": 0.31, "In10": 0.37, "In11": 0.29}, "mean_basin_volumes_Å3": {"Pr": 21.8, "Pd": 21.4, "In": 21.5}}, "ground_state": {"method": "r²SCAN", "program": "our DFT code", "energy_above_hull_meV_per_atom": 0, "magnetic_order_without_4f_moments": "none"}, "run_times": {"this_property": ["Our DFT code, r²SCAN single point with Bader charges (35 atoms, 135 k-points): 63 s on 16 vCPUs (AMD EPYC)."]}}